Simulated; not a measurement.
{"series": "Mg on Ge in SiGe", "what_changes": "the dopant's concentration, and with it the shape of its ordered array", "about": "These values are gathered from the members' own records, and the series may have further members that aren't given here. A pair of members is compared in the methods that have both. The methods disagree on it if two put it in opposite orders, each by more than any stated margin, and it's otherwise too close to tell if one is within that margin. Signs are counted likewise. A percentage is null where the mean size is within the margin. Agreement between methods doesn't show that they're right.", "quantities": [{"quantity": "the lattice's mean linear strain over the dopants' density, in Å³", "methods_and_checks": ["r²SCAN in VASP 6.6.1 (our patched build): the stress of an ordered supercell, relaxed at the undoped lattice, over the host's stiffness. Against measured lattices, for 17 dopants in Si, Ge, diamond, GaAs, GaSb and two oxides, the median error in the strain over the dopants' density was 0.25 Å³, or 9%, with every sign right, which passed our check. In those oxides, Nb's in SrTiO₃ was 1% too large, and Sn's in In₂O₃ 37% too small. It has no layered host."], "members": [{"member": "1.56% of the Ge sites (3.7×10²⁰ cm⁻³)", "note": "In r²SCAN, TASK and LAK it has a moment. In r²SCAN, TASK and LAK its carriers are neither clearly free nor clearly bound. In r²SCAN, TASK and LAK a band edge isn't well defined.", "r²SCAN": 3.57}, {"member": "3.12% of the Ge sites (7.3×10²⁰ cm⁻³)", "note": "In HSE06, r²SCAN, TASK and LAK it has a moment. In HSE06, r²SCAN, TASK and LAK its carriers are neither clearly free nor clearly bound. In HSE06, r²SCAN, TASK and LAK a band edge isn't well defined.", "r²SCAN": 3.55}, {"member": "6.25% of the Ge sites (1.5×10²¹ cm⁻³)", "note": "In HSE06 it has a moment. In HSE06 its carriers are neither clearly free nor clearly bound. In HSE06 a band edge isn't well defined.", "r²SCAN": 3.46}]}]}